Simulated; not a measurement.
{"formula": "Fe3InGe2", "space_group": "P6/mmm", "property": "relaxed structure and formation energy", "method": {"name": "r²SCAN", "program": "dft", "known_error": "On magnetic metals in our tests, it missed measured formation enthalpies by 0.08 eV per atom and volumes by 2% on average. Its competing phases and elements may have used any of our builds. Put on one zero, their energies agreed within 0.13 meV per atom in nine of ten, but about one magnetic run in fifty ended in another state."}, "notes": ["A learned potential took the relaxation's first steps, and DFT finished it. No distortion of lower symmetry was looked for, except any that an order of spins or orbitals brings, so the crystal may be unstable against one.", "The hull is built from a list of measured and predicted phases of these elements, in the same method. Most of those were relaxed by a learned potential and then loosely by DFT, which in a few left the potential's cell as it was.", "In our tests the cohesive energies of 22 transition metals missed by 0.4 eV per atom on average, and a compound carries its elements' errors in proportion.", "The states at the Fermi level are averaged over about 0.1 eV.", "Our list of phases has no other structure of this formula, so none was compared.", "r²SCAN puts the magnetic metals Cr, Fe and Co too low in energy beside many of their compounds, so one that has been made can seem unstable, most of all where that element is among its competing phases. In our tests, the formation energies of CoSb, Co₂P, Zr₂Co, HfCo₂, FeGe, FeSi and Cr₃Si lay about 0.1 to 0.2 eV per atom above measured ones, but those of Pt's alloys with Cr or Fe (CrPt₃, FePt, FePt₃ and Fe₃Pt) lay about as far below.", "r²SCAN can give a metal moments that are too large, or that the real one lacks, and can choose the wrong order."], "values": {"formation_energy_eV_per_atom": 0.008, "energy_above_hull_meV_per_atom": 58, "cohesive_energy_eV_per_atom": 4.02, "band_gap_eV": 0.0, "states_at_fermi_level_per_eV_per_atom": 0.35, "unenhanced_sommerfeld_coefficient_mJ_per_K2_per_mol_of_atoms": 0.82, "density_g_per_cm3": 7.61, "volume_Å3_per_atom": 15.55, "magnetic_order": "antiferromagnetic", "kind_of_order_is_decided_in_this_method": true, "net_moment_μB_per_formula_unit": 0.0, "dimensions_of_bonding": 3, "is_polar": false, "nearest_neighbours_Å": {"Fe–Ge": 2.49, "Fe–In": 2.6}, "neighbours": {"Fe": "4 Ge at 2.49 Å, 4 Fe at 2.60 Å and 2 In at 2.60 Å", "In": "6 Fe at 2.60 Å", "Ge": "6 Fe at 2.49 Å"}, "shortest_distances_of_other_pairs_Å": {"Ge–Ge": 3.01, "In–Ge": 3.6, "In–In": 3.98}, "lowest_mixture_of_other_formulas": [{"formula": "Fe3Ge", "space_group": "Pm-3m", "share_of_atoms": 0.667, "formation_energy_eV_per_atom": -0.075, "structure_is_from": "the Materials Project"}, {"formula": "Ge", "share_of_atoms": 0.167}, {"formula": "In", "share_of_atoms": 0.167}], "energy_above_that_mixture_meV_per_atom": 58}, "structure": {"cell": {"a": 5.205, "c": 3.978}, "sites": [["Fe", "3f", 0.5, 0, 0], ["In", "1a", 0, 0, 0], ["Ge", "2d", "1/3", "2/3", 0.5]], "relaxed_in": "r²SCAN", "before_relaxation": {"source": "a calculated one, made by putting other elements into a structure from the Materials Project or the Crystallography Open Database and relaxing it with the learned potential PET-OMat", "space_group": "P6/mmm", "cell": {"a": 5.206, "c": 3.946}, "sites": [["Fe", "3f", 0.5, 0, 0], ["In", "1a", 0, 0, 0], ["Ge", "2d", "1/3", "2/3", 0.5]]}}, "notes_on_the_results": {"notes": ["The formation energy is relative to ferromagnetic bcc Fe, tetragonal In and diamond Ge."]}, "run_times": {"relaxation_and_ground_state": ["r²SCAN single point, 18 runs: from 4 s (6 atoms, 640 k-points, light settings) to 49 s (12 atoms, 320 k-points, spin-polarised, light settings) on 4 vCPUs, summing to 5.5 min.", "r²SCAN single point (12 atoms, 700 k-points, spin-polarised): 6 s on 16 vCPUs (AMD EPYC).", "r²SCAN relaxation, 4 runs (spin-polarised): from 12 s (6 atoms, 490 k-points, 7 steps) to 2.2 min (12 atoms, 192 k-points, 6 steps) on 4 vCPUs (Intel Xeon), summing to 3.5 min.", "r²SCAN relaxation (12 atoms, 245 k-points, spin-polarised, 5 steps): 12 s on 16 vCPUs (Intel Xeon).", "r²SCAN single point with band energies (12 atoms, 700 k-points, bands at 129 k-points, spin-polarised): 3 s on one H100 GPU.", "Together these used 41 vCPU-minutes and 3 s of an H100."]}}